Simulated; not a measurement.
{"formula": "Rb3AcO3", "space_group": "Imma", "property": "electric field gradients and quadrupole couplings", "method": {"name": "r²SCAN+rVV10", "program": "dft", "known_error": "In our tests on 74 crystals, 83 quadrupole couplings of various elements lay typically 10% from the measured ones, and within 25% four times in five, though small ones can be far off."}, "notes": ["The gradients are for atoms at rest. Vzz is the tensor's principal value of largest size. A coupling is the size of eQVzz/h, for the isotope's tabulated quadrupole moment Q (Stone, IAEA, INDC(NDS)-0833, 2021). A site's number counts its element's sites in the structure's order.", "We haven't compared a gradient at Ac with measurement, so the known error doesn't cover it.", "The values leave out spin–orbit coupling.", "The remaining notes are on the crystal's structure and ground state.", "With spin–orbit coupling a gap in r²SCAN+rVV10 is usually too narrow, so it needn't be nearer the real one than the gap without."], "caution": "Some of these results are doubtful; see the notes after them.", "structure": {"cell": {"a": 7.542, "b": 7.898, "c": 11.62}, "sites": [["Rb", "4e", 0, 0.25, 0.2222], ["Rb", "8f", 0.2502, 0, 0], ["Ac", "4e", 0, 0.25, 0.7788], ["O", "4e", 0, 0.25, 0.9799], ["O", "8g", 0.25, 0.5444, 0.25]], "relaxed_in": "r²SCAN+rVV10", "starting_structure": "a calculated one from the Alexandria database"}, "values": {"sites": {"Rb1": {"Vzz_1e21_V_per_m2": -6.93, "asymmetry": 0.87, "Vzz_axis": "along b", "isotope": "87Rb", "quadrupole_coupling_size_MHz": 22.4, "highest_NQR_line_MHz": 12.5}, "Rb2": {"Vzz_1e21_V_per_m2": -9.68, "asymmetry": 0.26, "Vzz_axis": "towards a neighbouring O", "isotope": "87Rb", "quadrupole_coupling_size_MHz": 31.2, "highest_NQR_line_MHz": 15.8}, "Ac": {"Vzz_1e21_V_per_m2": 73.3, "asymmetry": 0.59}, "O1": {"Vzz_1e21_V_per_m2": -0.4, "asymmetry": 0.86, "isotope": "17O", "quadrupole_coupling_size_MHz": 0.25, "highest_NQR_line_MHz": 0.068}, "O2": {"Vzz_1e21_V_per_m2": 2.78, "asymmetry": 0.5, "isotope": "17O", "quadrupole_coupling_size_MHz": 1.72, "highest_NQR_line_MHz": 0.494}}}, "ground_state": {"method": "r²SCAN+rVV10", "program": "dft", "energy_above_hull_meV_per_atom": 47, "magnetic_order": "none"}, "notes_on_the_results": {"notes": ["Where the asymmetry is near 1, Vzz's sign and axis say little.", "The remaining notes are on the crystal's structure and ground state.", "At its size, the gap in r²SCAN+rVV10 is typically 20 to 40% too narrow, by our tests, and can be under half the real one."]}, "run_times": {"this_property": ["r²SCAN+rVV10 single point with electric field gradients (14 atoms, 5×5×5 k-mesh): 50 s on 4 vCPUs (Intel Xeon)."]}}